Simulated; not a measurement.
{"formula": "Ba3P3N7", "space_group": "P2/c", "property": "Seebeck coefficient against doping and temperature", "of": {"carriers": "holes"}, "method": {"name": "Boltzmann equation at a constant relaxation time, on r²SCAN's bands with spin–orbit coupling", "program": "The DFT code and BoltzTraP2 26.3.1", "known_error": "In our only tests with gaps over 1 eV in r²SCAN, on three oxides and TiCoSb, whose gaps reach 2.2 eV, it fell short of all 14 measured coefficients, typically by a third."}, "notes": ["BoltzTraP2 interpolated the bands from 227 k-points that symmetry leaves distinct, and misses further points near the edges by about 2 meV.", "Each mass is that of one parabolic band with as many holes and the same conductivity or Seebeck coefficient.", "While one sign of carrier conducts, the coefficient depends on how the relaxation time changes with energy, and not on its length. The second set of values has scattering in proportion to the density of states, which in doped crystals missed measurements by more, nearly always falling short, and sometimes had the wrong sign.", "The highest power factor is sought among the dopings of 10¹⁷ to 10²¹ per cm³ that give the coefficient the carriers' own sign, and leave the Fermi level within 0.5 eV of the gap.", "Doping only moves the Fermi level in the static crystal's bands, which is crude at 10²¹ per cm³. Phonon drag and polarons are left out, and whether the crystal can be so doped or so heated isn't calculated.", "The remaining notes are on the crystal's structure and ground state.", "The gap in r²SCAN is typically 20 to 30% too narrow, by our tests."], "caution": "Some of these results are doubtful; see the notes after them.", "structure": {"cell": {"a": 7.162, "b": 7.83, "c": 7.214, "beta": 104.29}, "sites": [["Ba", "2e", 0, 0.0386, 0.25], ["Ba", "4g", 0.2387, 0.394, 0.9589], ["P", "2f", 0.5, 0.1202, 0.25], ["P", "4g", 0.3332, 0.2017, 0.577], ["N", "2f", 0.5, 0.7082, 0.25], ["N", "4g", 0.1244, 0.2772, 0.5696], ["N", "4g", 0.3342, 0.0075, 0.1059], ["N", "4g", 0.3899, 0.2509, 0.3693]], "relaxed_in": "r²SCAN", "starting_structure": "a guess, made by putting other elements into another crystal's structure, and relaxing or resizing it with learned potentials"}, "values": {"net_doping_per_cm3": [1e+18, 1e+19, 1e+20, 1e+21], "seebeck_coefficient_microvolt_per_K": {"300 K": [655, 457, 261, 81], "600 K": [718, 520, 322, 127], "900 K": [750, 552, 353, 155]}, "seebeck_coefficient_with_scattering_by_density_of_states_microvolt_per_K": {"300 K": [627, 429, 237, 66], "600 K": [695, 496, 299, 103], "900 K": [725, 527, 328, 129]}, "seebeck_coefficient_by_axis_microvolt_per_K": {"best conducting": {"300 K": [654, 456, 260, 80], "600 K": [717, 519, 321, 126], "900 K": [749, 550, 352, 154]}, "second": {"300 K": [656, 458, 262, 81], "600 K": [721, 522, 324, 129], "900 K": [751, 553, 354, 156]}, "third": {"300 K": [654, 456, 259, 77], "600 K": [717, 518, 320, 127], "900 K": [758, 560, 362, 170]}}, "conductivity_over_relaxation_time_1e18_per_ohm_m_s": {"300 K": [0.017, 0.17, 1.7, 15], "600 K": [0.015, 0.15, 1.5, 13], "900 K": [0.012, 0.12, 1.2, 11]}, "conductivity_over_relaxation_time_by_axis_1e18_per_ohm_m_s": {"best conducting": {"300 K": [0.033, 0.33, 3.3, 29], "600 K": [0.028, 0.28, 2.8, 25], "900 K": [0.024, 0.24, 2.3, 21]}, "second": {"300 K": [0.017, 0.17, 1.7, 16], "600 K": [0.015, 0.15, 1.5, 14], "900 K": [0.013, 0.13, 1.3, 11]}, "third": {"300 K": [0.00087, 0.0087, 0.086, 0.74], "600 K": [0.00074, 0.0074, 0.073, 0.64], "900 K": [0.00063, 0.0063, 0.062, 0.56]}}, "fermi_level_below_the_valence_band_top_eV": {"300 K": [-0.14, -0.08, -0.02, 0.09], "600 K": [-0.33, -0.21, -0.08, 0.07], "900 K": [-0.53, -0.35, -0.17, 0.03]}, "conductivity_mass_in_electron_masses": {"300 K": [1.6, 1.6, 1.7, 1.9], "600 K": [1.9, 1.9, 1.9, 2.2], "900 K": [2.3, 2.3, 2.3, 2.6]}, "seebeck_mass_in_electron_masses": {"300 K": [3.5, 3.5, 3.4, 2.8], "600 K": [2.9, 2.9, 2.8, 2.4], "900 K": [2.4, 2.4, 2.4, 2.1]}, "highest_power_factor_over_relaxation_time_1e10_W_per_m_K2_s": {"300 K": 14, "600 K": 24, "900 K": 27}, "doping_at_that_power_factor_per_cm3": {"300 K": 3e+20, "600 K": 5e+20, "900 K": 7e+20}, "seebeck_coefficient_at_that_power_factor_microvolt_per_K": {"300 K": 166, "600 K": 181, "900 K": 188}, "gap_of_these_bands_eV": 3.11}, "ground_state": {"method": "r²SCAN", "program": "dft", "energy_above_hull_meV_per_atom": 0, "magnetic_order": "none"}, "notes_on_the_results": {"notes": ["The bands have a gap of 3.11 eV, against a gap of 3.12 eV without spin–orbit coupling.", "Within 0.3 eV of their top, the valence bands have maxima at a point near k = (0.07, 0.5, −0.45) (2 valleys) and at the zone-boundary point k = (0, 0, 0.5) (one valley, 0.02 eV lower). Here k is in the reciprocal axes of the conventional cell. Valleys with a barrier of under 15 meV between them count as one.", "The values without an axis are for grains of all orientations side by side. In so low a symmetry the axes are the conductivity's principal ones, which are found anew at each doping and temperature. It can conduct under 5% as well along the third as it does at best, so the coefficient there is of little use."]}, "run_times": {"this_property": ["r²SCAN+SOC single point with band energies, 3 runs (26 atoms, 30 k-points): from 26 s (bands at 19 k-points) to 2.2 min (bands at 208 k-points) on 16 vCPUs (AMD EPYC), summing to 3.2 min.", "BoltzTraP2, band interpolation and Boltzmann transport (26 atoms, 15 bands, 227 irreducible k-points): 5 s on 4 vCPUs (AMD EPYC).", "BoltzTraP2, band interpolation and search for valleys (26 atoms, 15 bands, 227 irreducible k-points): 3 s on 4 vCPUs (AMD EPYC).", "Together these used 52 vCPU-minutes."]}}